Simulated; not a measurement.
{"formula": "Ag4IBrCl2", "space_group": "I-4", "property": "spin–orbit splittings at the band edges", "method": {"name": "r²SCAN with spin–orbit coupling", "program": "dft", "known_error": "In our tests on 11 semiconductors with no atom heavier than tellurium, r²SCAN's split-off energies were typically 5% under the measured ones (in Carrier and Wei, arXiv:cond-mat/0403409), while its gaps are usually too narrow, and its spin splittings have had only one test against measurement (Sakano et al., arXiv:1205.3005)."}, "notes": ["The bands, and so the gap, were made self-consistent with spin–orbit coupling, with no atom moved.", "The remaining notes are on the crystal's structure and ground state.", "r²SCAN+rVV10 puts Cu's and Ag's filled d levels too high, so such a compound's gap is typically 1 to 2 eV too narrow, and can close."], "values": {"r²SCAN_gap_without_the_coupling_eV": 1.61, "r²SCAN_gap_with_the_coupling_eV": 1.54, "valence_top_at": "Γ", "conduction_bottom_at": "Γ", "valence_split_off_energy_eV": 0.15, "valence_spin_splitting_meV": 0, "valence_spin_splitting_coefficient_α_eV_Å": 0.09, "conduction_spin_splitting_meV": 0, "conduction_spin_splitting_coefficient_α_eV_Å": "under 0.05"}, "structure": {"cell": {"a": 6.012, "c": 12.779}, "sites": [["Ag", "8g", 0.2253, 0.2419, 0.6284], ["I", "2a", 0, 0, 0], ["Br", "2c", 0, 0.5, 0.25], ["Cl", "2b", 0, 0, 0.5], ["Cl", "2d", 0, 0.5, 0.75]], "relaxed_in": "r²SCAN+rVV10", "starting_structure": "a calculated one from the Open Quantum Materials Database"}, "ground_state": {"method": "r²SCAN+rVV10", "program": "dft", "energy_above_hull_meV_per_atom": 71, "magnetic_order": "none"}, "notes_on_the_results": {"notes": ["Without the coupling, the valence edge at Γ has three levels within 94 meV. With it, the second pair of levels there lies 42 meV lower than the first, and the third 192 meV lower. That fits one threefold level which the crystal field has split, with a split-off energy of 149 meV, though the levels' orbitals weren't examined.", "Without the coupling, the conduction edge isn't a threefold level that lies clear of the other bands, so it gets no split-off energy.", "Spins at the valence edge: the band's two branches lie within 1 meV of each other. Near Γ they part by 2αk, with a linear coefficient α of 0.09 eV Å across [0 0 1] and next to nothing along it. The two branches carry next to no spin.", "Spins at the conduction edge: the band's two branches lie within 1 meV of each other. Near Γ they have no splitting that is linear in k, or one with a coefficient under 0.05 eV Å. The fit gives about 0.013, which is too small to be resolved here."]}, "run_times": {"this_property": ["r²SCAN single point, 2 runs (8 atoms): 9 s (36 k-points) and 17 s (144 k-points) on 4 vCPUs (Intel Xeon).", "r²SCAN single point with band energies, 2 runs (8 atoms, 36 k-points): 8 s (bands at 3 k-points) and 23 s (bands at 62 k-points) on 4 vCPUs (Intel Xeon).", "r²SCAN+SOC single point with band energies (8 atoms, 36 k-points, with a search for the band edges over many further k-points): 11 s on 16 vCPUs (AMD EPYC).", "Together these used 6.7 vCPU-minutes."]}}